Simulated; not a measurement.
{"formula": "Ba3Al4O9", "space_group": "P-1", "property": "electric field gradients and quadrupole couplings", "method": {"name": "r²SCAN", "program": "dft", "known_error": "In our tests on 74 crystals, 83 quadrupole couplings of various elements lay typically 10% from the measured ones, and within 25% four times in five, though small ones can be far off."}, "notes": ["The gradients are for atoms at rest. Vzz is the tensor's principal value of largest size. A coupling is the size of eQVzz/h, for the isotope's tabulated quadrupole moment Q (Stone, IAEA, INDC(NDS)-0833, 2021). A site's number counts its element's sites in the structure's order.", "The remaining notes are on the crystal's structure and ground state.", "The gap in r²SCAN is typically 20 to 30% too narrow, by our tests."], "caution": "Some of these results are doubtful; see the notes after them.", "structure": {"cell": {"a": 6.935, "b": 8.155, "c": 9.764, "alpha": 85.04, "beta": 73.59, "gamma": 73.71}, "sites": [["Ba", "2i", 0.0485, 0.0546, 0.1945], ["Ba", "2i", 0.1763, 0.5607, 0.1523], ["Ba", "2i", 0.3034, 0.2175, 0.4626], ["Al", "2i", 0.2607, 0.722, 0.4331], ["Al", "2i", 0.3338, 0.558, 0.7323], ["Al", "2i", 0.4141, 0.1847, 0.8057], ["Al", "2i", 0.4339, 0.8224, 0.9112], ["O", "2i", 0.0386, 0.7903, 0.3712], ["O", "2i", 0.2044, 0.6994, 0.6197], ["O", "2i", 0.2318, 0.3819, 0.7914], ["O", "2i", 0.281, 0.0291, 0.8794], ["O", "2i", 0.2954, 0.6812, 0.8825], ["O", "2i", 0.31, 0.2308, 0.1939], ["O", "2i", 0.3984, 0.5184, 0.3546], ["O", "2i", 0.416, 0.7984, 0.0948], ["O", "2i", 0.4235, 0.8656, 0.3731]], "relaxed_in": "r²SCAN", "starting_structure": "a guess, made by putting other elements into another crystal's structure, and relaxing or resizing it with learned potentials"}, "values": {"sites": {"Ba1": {"Vzz_1e21_V_per_m2": 11.7, "asymmetry": 0.33, "isotope": "137Ba", "quadrupole_coupling_size_MHz": 66.9, "highest_NQR_line_MHz": 34.1}, "Ba2": {"Vzz_1e21_V_per_m2": 2.71, "asymmetry": 0.25, "isotope": "137Ba", "quadrupole_coupling_size_MHz": 15.4, "highest_NQR_line_MHz": 7.81}, "Ba3": {"Vzz_1e21_V_per_m2": 13.0, "asymmetry": 0.81, "isotope": "137Ba", "quadrupole_coupling_size_MHz": 74.2, "highest_NQR_line_MHz": 40.9}, "Al1": {"Vzz_1e21_V_per_m2": -1.44, "asymmetry": 0.5, "Vzz_axis": "at 18° to its shortest bond (to O)", "isotope": "27Al", "quadrupole_coupling_size_MHz": 5.11, "highest_NQR_line_MHz": 1.47}, "Al2": {"Vzz_1e21_V_per_m2": -0.73, "asymmetry": 0.74, "Vzz_axis": "at 35° to its shortest bond (to O)", "isotope": "27Al", "quadrupole_coupling_size_MHz": 2.59, "highest_NQR_line_MHz": 0.716}, "Al3": {"Vzz_1e21_V_per_m2": 0.93, "asymmetry": 0.38, "Vzz_axis": "at 68° to its shortest bond (to O)", "isotope": "27Al", "quadrupole_coupling_size_MHz": 3.3, "highest_NQR_line_MHz": 0.963}, "Al4": {"Vzz_1e21_V_per_m2": -1.41, "asymmetry": 0.63, "Vzz_axis": "towards a neighbouring O", "isotope": "27Al", "quadrupole_coupling_size_MHz": 4.98, "highest_NQR_line_MHz": 1.4}, "O1": {"Vzz_1e21_V_per_m2": -1.67, "asymmetry": 0.73, "isotope": "17O", "quadrupole_coupling_size_MHz": 1.03, "highest_NQR_line_MHz": 0.285}, "O2": {"Vzz_1e21_V_per_m2": 2.81, "asymmetry": 0.49, "isotope": "17O", "quadrupole_coupling_size_MHz": 1.74, "highest_NQR_line_MHz": 0.5}, "O3": {"Vzz_1e21_V_per_m2": 2.56, "asymmetry": 0.08, "isotope": "17O", "quadrupole_coupling_size_MHz": 1.59, "highest_NQR_line_MHz": 0.476}, "O4": {"Vzz_1e21_V_per_m2": -2.11, "asymmetry": 0.76, "isotope": "17O", "quadrupole_coupling_size_MHz": 1.3, "highest_NQR_line_MHz": 0.359}, "O5": {"Vzz_1e21_V_per_m2": 2.15, "asymmetry": 0.77, "isotope": "17O", "quadrupole_coupling_size_MHz": 1.33, "highest_NQR_line_MHz": 0.365}, "O6": {"Vzz_1e21_V_per_m2": 1.9, "asymmetry": 0.22, "isotope": "17O", "quadrupole_coupling_size_MHz": 1.18, "highest_NQR_line_MHz": 0.349}, "O7": {"Vzz_1e21_V_per_m2": 2.74, "asymmetry": 0.63, "isotope": "17O", "quadrupole_coupling_size_MHz": 1.7, "highest_NQR_line_MHz": 0.477}, "O8": {"Vzz_1e21_V_per_m2": 2.73, "asymmetry": 0.19, "isotope": "17O", "quadrupole_coupling_size_MHz": 1.69, "highest_NQR_line_MHz": 0.504}, "O9": {"Vzz_1e21_V_per_m2": -2.69, "asymmetry": 0.9, "isotope": "17O", "quadrupole_coupling_size_MHz": 1.67, "highest_NQR_line_MHz": 0.448}}}, "ground_state": {"method": "r²SCAN", "program": "dft", "energy_above_hull_meV_per_atom": 0, "magnetic_order": "none"}, "notes_on_the_results": {"notes": ["By Löwdin's projections, Al1's p orbital along the axis of Vzz holds 0.43 electrons, and the two across it 0.41 each on average; Al3's p orbital along the axis of Vzz holds 0.41 electrons, and the two across it 0.41 each on average; Al4's p orbital along the axis of Vzz holds 0.45 electrons, and the two across it 0.41 each on average. These counts move charge from anions to cations, so they compare only between sites with like neighbours, and to about 0.03 electron. So small an imbalance says little about the gradient.", "Where the asymmetry is near 1, Vzz's sign and axis say little."]}, "run_times": {"this_property": ["r²SCAN single point with electric field gradients (32 atoms, 90 k-points): 11 s on 16 vCPUs (AMD EPYC).", "r²SCAN single point (32 atoms, 90 k-points): 42 s on 16 vCPUs (AMD EPYC).", "Together these used 14 vCPU-minutes."]}}